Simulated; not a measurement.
{"material": "amorphous SiO₂/largely crystalline HfO₂ with an oxide layer of 50% Sn and 50% Zr", "family": "dipole layers between amorphous silica and largely crystalline hafnia", "design": {"dopant": "Zr", "codopant": "Sn", "share": 50}, "added_cations_1e14_per_cm2": {"Sn": 3.63, "Zr": 3.63}, "method": "Learned potentials made this structure. NEP89 quenched the two films, and PET-MAD relaxed them, and then, with every mass set to 25 u, melted the middle of the stack at 5000 K, held it at 3200 K for 4.5 ps, cooled it to 1400 K in 9 ps and then to 100 K, and relaxed it. r²SCAN at 500 eV (PAW, Γ point, dipole correction) then relaxed it for up to 12 steps, towards 0.12 eV/Å. Atoms tagged 0 stayed where the potentials put them, and those tagged 2 moved as one body. The undoped stacks' and crystalline oxides' values were calculated beforehand in the DFT code, with the same PAW files. A threshold shift is the vacuum step of a blank, which is the same stack with a layer of HfO₂, less this stack's.", "check_against_measurements": "This method missed its check: for six elements, differences between mean shifts were 0.32 V off, where 0.25 was allowed and predicting no change gives 0.44. That supports a large change's direction, and not its size. The other quantities are unchecked. No measured shift was compared for Sn. No measured shift was compared for Zr.", "limits": "There is no silicon channel, gate metal or fixed charge, and the layer was put at the interface by hand. The potentials have no explicit long-range electrostatics. PET-MAD's energies favour large dipoles more than r²SCAN's do, so it probably exaggerates differences between layers. The slab's free faces can set its gap. The melt's height is fixed by an assumed volume for each oxide, which the added thickness mostly repeats.", "note": "This is one small glass. Its step scatters from glass to glass by 0.6 to 1.2 V, depending on the layer, so only the mean of many is a prediction. A state's shares are as the DFT code divides it among the atoms, and another division would give other shares.", "zero_of_the_shifts": "The blank only adds HfO₂ to HfO₂, which should shift nothing, yet its vacuum step lies 0.26 ± 0.05 V from that of the stack with no layer, for an unknown cause. So the zero of these shifts is unsure by about that much, and those from the blank were mostly more negative than the measured ones. This layer's mean shift is negative from the blank and positive from the stack with no layer, so the calculation doesn't show which way it moves a threshold.", "threshold_shift_of_all_cells_V": {"mean": -0.092, "standard_error": 0.066, "cells": 121, "mean_from_the_stack_with_no_layer": 0.193}, "r2SCAN": {"vacuum_step_hafnia_less_silica_eV": -2.282, "slab_gap_eV": 3.681, "highest_filled_state_shares": {"Si": 0.01, "O": 0.95, "Hf": 0.03, "Zr": 0.0, "Sn": 0.01}, "lowest_empty_state_shares": {"Si": 0.01, "O": 0.52, "Hf": 0.23, "Zr": 0.04, "Sn": 0.19}, "threshold_shift_V": 1.034, "largest_force_left_eV_per_angstrom": 0.617, "dopants": {"Sn": {"effective_coordination_number": 5.14, "oxygen_bond_angstrom": 2.028, "share_of_its_oxygens_on_Si": 0.35, "share_of_its_oxygens_on_Hf": 0.6}, "Zr": {"effective_coordination_number": 5.0, "oxygen_bond_angstrom": 2.06, "share_of_its_oxygens_on_Si": 0.26, "share_of_its_oxygens_on_Hf": 0.58}}, "Si_O_Si_bridges": 41, "oxygens_on_one_Si": 14, "O_O_bonds": 0}, "structure_from_the_learned_potentials": {"cell_angstrom": [10.5, 10.5, 29.0], "elements": "Si O O O O O O Si O Si O O Si O Si Si O O O O O O O Si O Si Si Si O Si O O Si O Si O O O Si Si O O O O O O Si Si O O O O O O Si Si O O O O O Si Si O O O O Si O Si O Si Hf O O Hf O O Hf Hf Hf O O Hf O O Hf O O O O O O Hf Hf O O Hf O O O O O O O O Hf O O Hf O O Hf Hf O O Hf O O O O O O Hf O Hf O O O Hf O O O Hf Hf Hf Hf O O O O O Hf Hf O O O Zr O O O O Zr O O Sn Sn O Zr O Sn O O O Sn Zr O O", "tags": "111010101010111010011001010101100011111010010110000111001101001101000001211112221112221121212212111211121112221221221211222121111212212121212222111111111111111111111111", "positions_angstrom": [[7.466, 3.764, 11.854], [3.005, 8.972, 11.724], [4.038, 4.191, 16.187], [4.388, 4.452, 6.093], [4.093, 5.828, 13.09], [7.135, 4.186, 6.026], [0.826, 2.333, 9.35], [8.097, 5.47, 6.401], [5.951, 7.517, 12.354], [2.338, 1.19, 5.837], [6.41, 1.365, 9.791], [5.652, 2.505, 7.47], [5.74, 6.319, 9.085], [7.205, 6.515, 9.765], [4.74, 5.32, 11.69], [0.326, 8.301, 8.462], [8.57, 7.688, 12.083], [5.387, 7.601, 8.07], [7.51, 8.94, 7.004], [4.618, 4.12, 19.69], [8.048, 4.149, 15.751], [2.685, 3.723, 7.805], [7.8, 0.941, 7.594], [0.684, 1.741, 10.86], [9.202, 10.196, 5.448], [6.748, 0.849, 11.266], [0.176, 9.542, 5.78], [1.21, 2.062, 16.442], [9.549, 5.746, 5.7], [3.278, 2.586, 11.336], [9.674, 5.98, 10.395], [5.148, 8.707, 5.809], [6.307, 1.23, 8.242], [0.181, 9.492, 7.394], [1.617, 9.085, 10.925], [8.475, 4.143, 13.061], [9.573, 8.337, 9.505], [4.683, 6.236, 10.313], [8.384, 5.396, 9.584], [5.132, 10.328, 6.065], [6.918, 2.252, 12.062], [1.743, 5.409, 5.865], [5.978, 4.854, 8.307], [3.885, 4.04, 11.202], [0.517, 6.892, 7.672], [3.326, 1.979, 9.779], [8.553, 5.032, 14.424], [0.481, 6.482, 6.098], [0.49, 7.967, 5.312], [2.345, 2.781, 5.38], [3.814, 0.568, 5.52], [8.02, 10.388, 11.468], [1.663, 8.631, 9.355], [1.722, 2.604, 11.755], [2.765, 4.144, 6.235], [6.256, 7.944, 6.74], [8.056, 3.998, 10.349], [5.505, 10.432, 11.709], [8.501, 5.274, 7.977], [3.953, 1.786, 12.575], [6.557, 0.323, 5.402], [7.849, 10.387, 6.333], [7.368, 7.582, 13.143], [0.555, 8.051, 11.61], [1.267, 0.123, 5.208], [9.779, 1.916, 11.588], [5.297, 0.058, 7.691], [2.272, 2.344, 8.55], [1.971, 1.234, 7.421], [5.749, 4.013, 6.916], [7.004, 6.656, 6.121], [9.681, 7.519, 10.935], [10.001, 2.3, 23.357], [4.569, 7.604, 19.947], [1.614, 1.893, 18.061], [8.379, 7.547, 18.294], [9.886, 0.622, 19.915], [3.604, 4.049, 23.784], [2.161, 7.548, 22.262], [4.752, 5.797, 23.35], [0.441, 2.389, 19.697], [5.289, 7.425, 15.752], [4.168, 2.232, 18.16], [10.0, 5.799, 23.366], [6.001, 5.798, 21.765], [6.043, 0.547, 23.731], [0.536, 5.758, 19.648], [8.216, 8.072, 16.281], [8.852, 7.55, 23.792], [7.855, 0.291, 16.451], [8.855, 0.556, 23.792], [1.922, 0.565, 20.174], [8.853, 4.048, 23.787], [4.75, 9.295, 23.356], [8.384, 0.663, 18.455], [0.751, 9.293, 21.78], [2.581, 1.457, 15.741], [7.467, 2.181, 15.697], [4.574, 9.949, 14.551], [0.794, 4.051, 23.73], [7.152, 7.565, 20.094], [1.163, 3.699, 16.406], [7.104, 4.016, 20.085], [3.279, 9.296, 21.968], [7.171, 5.812, 18.18], [4.33, 9.332, 18.022], [3.137, 7.626, 18.485], [8.531, 2.301, 21.968], [0.795, 0.549, 23.73], [7.417, 7.55, 22.259], [1.855, 9.331, 18.231], [3.603, 7.547, 23.783], [10.002, 9.299, 23.368], [5.744, 5.849, 19.645], [8.53, 9.302, 21.981], [3.275, 5.798, 21.967], [9.841, 9.448, 15.92], [0.758, 2.298, 21.775], [6.917, 9.12, 18.118], [7.126, 0.587, 20.03], [0.749, 5.802, 21.779], [3.282, 2.296, 21.974], [6.044, 4.054, 23.731], [5.674, 2.358, 19.602], [3.604, 0.546, 23.787], [5.71, 9.285, 19.692], [1.877, 4.011, 19.949], [6.982, 2.446, 17.95], [9.447, 2.421, 18.155], [7.418, 0.551, 22.264], [1.91, 7.503, 20.111], [8.529, 5.801, 21.977], [6.043, 7.544, 23.726], [3.315, 4.164, 18.028], [7.414, 4.051, 22.259], [3.154, 0.494, 18.562], [4.75, 2.298, 23.363], [0.098, 0.928, 16.165], [6.004, 2.304, 21.78], [9.716, 5.677, 17.817], [0.794, 7.55, 23.74], [6.004, 9.294, 21.773], [2.166, 4.047, 22.258], [2.167, 0.547, 22.26], [8.47, 1.62, 14.202], [2.433, 6.414, 15.455], [0.362, 7.874, 16.361], [0.451, 9.329, 19.665], [4.626, 0.536, 19.96], [4.333, 5.99, 18.078], [9.82, 4.148, 19.92], [9.498, 9.45, 18.132], [4.196, 5.841, 15.113], [10.057, 5.515, 14.658], [1.827, 5.889, 18.032], [4.039, 1.368, 14.466], [8.356, 4.137, 18.385], [10.052, 9.63, 13.968], [4.718, 9.019, 12.7], [7.112, 8.949, 14.027], [9.263, 0.492, 12.853], [1.036, 0.127, 11.002], [6.228, 4.785, 12.007], [9.885, 7.49, 19.708], [0.669, 5.872, 16.218], [6.417, 8.982, 15.952], [7.558, 6.306, 14.139], [5.661, 2.13, 15.124]]}, "structure_after_r2SCAN": {"cell_angstrom": [10.5, 10.5, 29.0], "elements": "Si O O O O O O Si O Si O O Si O Si Si O O O O O O O Si O Si Si Si O Si O O Si O Si O O O Si Si O O O O O O Si Si O O O O O O Si Si O O O O O Si Si O O O O Si O Si O Si Hf O O Hf O O Hf Hf Hf O O Hf O O Hf O O O O O O Hf Hf O O Hf O O O O O O O O Hf O O Hf O O Hf Hf O O Hf O O O O O O Hf O Hf O O O Hf O O O Hf Hf Hf Hf O O O O O Hf Hf O O O Zr O O O O Zr O O Sn Sn O Zr O Sn O O O Sn Zr O O", "tags": "111010101010111010011001010101100011111010010110000111001101001101000001211112221112221121212212111211121112221221221211222121111212212121212222111111111111111111111111", "positions_angstrom": [[7.098, 3.767, 11.747], [2.769, 9.052, 11.934], [3.61, 4.235, 15.597], [4.388, 4.452, 6.093], [3.949, 6.019, 12.914], [7.135, 4.186, 6.026], [0.799, 2.342, 9.27], [8.097, 5.47, 6.401], [5.687, 7.862, 12.096], [2.338, 1.19, 5.837], [6.226, 1.423, 9.783], [5.652, 2.505, 7.47], [5.673, 6.319, 9.052], [7.106, 6.5, 9.794], [4.322, 5.363, 11.474], [0.326, 8.301, 8.462], [8.396, 7.762, 11.947], [5.387, 7.601, 8.07], [7.51, 8.94, 7.004], [4.456, 4.442, 19.127], [8.025, 4.539, 15.598], [2.685, 3.723, 7.805], [7.8, 0.941, 7.594], [0.514, 1.64, 10.695], [9.202, 10.196, 5.448], [6.398, 0.868, 11.263], [0.176, 9.542, 5.78], [0.991, 2.369, 15.95], [9.549, 5.746, 5.7], [2.978, 2.786, 11.342], [9.547, 5.917, 10.424], [5.148, 8.707, 5.809], [6.307, 1.23, 8.242], [0.181, 9.492, 7.394], [1.476, 9.032, 10.973], [7.978, 4.297, 13.02], [9.536, 8.291, 9.463], [4.485, 6.268, 10.137], [8.269, 5.37, 9.571], [5.132, 10.328, 6.065], [6.793, 2.216, 12.081], [1.743, 5.409, 5.865], [5.978, 4.854, 8.307], [3.105, 4.364, 11.107], [0.517, 6.892, 7.672], [3.265, 2.091, 9.848], [8.245, 5.405, 14.177], [0.481, 6.482, 6.098], [0.49, 7.967, 5.312], [2.345, 2.781, 5.38], [3.814, 0.568, 5.52], [7.613, 10.317, 11.382], [1.642, 8.575, 9.408], [1.49, 2.347, 11.781], [2.765, 4.144, 6.235], [6.256, 7.944, 6.74], [7.84, 3.998, 10.329], [5.06, 10.671, 11.775], [8.501, 5.274, 7.977], [3.897, 2.425, 12.608], [6.557, 0.323, 5.402], [7.849, 10.387, 6.333], [7.096, 7.856, 12.877], [0.444, 7.939, 11.611], [1.267, 0.123, 5.208], [9.496, 1.845, 11.125], [5.297, 0.058, 7.691], [2.272, 2.344, 8.55], [1.971, 1.234, 7.421], [5.749, 4.013, 6.916], [7.004, 6.656, 6.121], [9.577, 7.471, 10.889], [9.825, 2.638, 22.802], [4.347, 7.861, 19.267], [1.556, 2.622, 17.547], [8.225, 7.856, 17.807], [9.732, 0.974, 19.399], [3.427, 4.387, 23.229], [1.985, 7.886, 21.707], [4.576, 6.135, 22.795], [0.27, 2.742, 19.171], [4.882, 8.049, 14.972], [4.116, 2.519, 17.572], [9.824, 6.138, 22.811], [5.825, 6.136, 21.21], [5.867, 0.885, 23.177], [0.352, 6.087, 19.127], [8.045, 8.425, 15.865], [8.676, 7.889, 23.238], [7.653, 0.648, 15.996], [8.679, 0.894, 23.237], [1.756, 0.938, 19.549], [8.677, 4.386, 23.233], [4.574, 9.633, 22.801], [8.23, 1.0, 17.975], [0.575, 9.631, 21.226], [2.424, 1.644, 15.475], [7.622, 2.532, 15.197], [4.754, 10.704, 14.61], [0.618, 4.389, 23.176], [6.939, 7.874, 19.568], [0.637, 3.892, 15.524], [6.937, 4.378, 19.538], [3.103, 9.634, 21.413], [6.97, 6.154, 17.634], [4.154, 9.626, 17.42], [2.907, 7.911, 17.793], [8.354, 2.639, 21.414], [0.619, 0.888, 23.176], [7.24, 7.888, 21.704], [1.689, 9.667, 17.661], [3.427, 7.886, 23.228], [9.826, 9.637, 22.813], [5.562, 6.17, 19.069], [8.354, 9.64, 21.426], [3.099, 6.136, 21.412], [9.747, 9.628, 15.543], [0.582, 2.637, 21.22], [6.734, 9.47, 17.66], [6.934, 0.925, 19.522], [0.573, 6.141, 21.224], [3.106, 2.635, 21.419], [5.868, 4.393, 23.176], [5.542, 2.648, 19.064], [3.428, 0.884, 23.232], [5.465, 9.579, 19.157], [1.737, 4.351, 19.512], [6.865, 2.749, 17.495], [9.296, 2.764, 17.608], [7.242, 0.889, 21.709], [1.752, 7.816, 19.49], [8.352, 6.139, 21.423], [5.867, 7.882, 23.172], [3.119, 4.376, 17.586], [7.238, 4.389, 21.704], [2.975, 0.836, 17.901], [4.574, 2.636, 22.808], [0.022, 1.069, 15.988], [5.828, 2.642, 21.225], [9.532, 6.008, 17.362], [0.618, 7.888, 23.185], [5.828, 9.632, 21.219], [1.989, 4.386, 21.703], [1.991, 0.885, 21.705], [8.823, 1.855, 13.904], [2.272, 6.735, 15.117], [0.212, 8.044, 16.095], [0.304, 9.655, 19.118], [4.417, 0.834, 19.352], [4.176, 6.255, 17.308], [9.65, 4.469, 19.408], [9.291, 9.746, 17.711], [4.056, 6.139, 14.86], [9.728, 6.002, 14.177], [1.637, 6.001, 17.513], [4.075, 2.137, 14.515], [8.182, 4.473, 17.82], [9.936, 9.733, 13.616], [4.482, 9.216, 12.908], [6.924, 9.262, 13.726], [9.046, 0.527, 12.493], [0.765, 0.018, 10.897], [5.714, 4.572, 11.71], [9.718, 7.816, 19.244], [0.467, 6.059, 15.69], [6.16, 9.501, 15.598], [7.128, 6.566, 13.923], [5.843, 2.882, 14.685]]}, "run_times": ["melt and quench of 2 cells with the learned potential PET-MAD, 64 runs (168 atoms): 2,034 to 7,077 s each on 4 vCPUs (AMD EPYC, Intel Xeon).", "r²SCAN relaxation, 127 runs (168 atoms): 129 to 1,223 s each on 16 vCPUs (AMD EPYC, Intel Xeon).", "HSE06 single point, 4 runs (168 atoms): 592 to 696 s each on 16 vCPUs (AMD EPYC, Intel Xeon)."]}